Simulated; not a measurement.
{"formula": "Ag2MgSnTe4", "space_group": "I-42m", "property": "Seebeck coefficient against doping and temperature", "of": {"carriers": "electrons"}, "method": {"name": "Boltzmann equation at a constant relaxation time, on r²SCAN's bands with spin–orbit coupling and without rVV10", "program": "The DFT code and BoltzTraP2 26.3.1", "known_error": "In our tests on 18 doped crystals with gaps under 1 eV in r²SCAN, it missed 76 measured coefficients by 24 μV/K in the median, and nine in ten by under 100."}, "notes": ["BoltzTraP2 interpolated the bands from 144 k-points that symmetry leaves distinct, and misses further points near the edges by about 1 meV.", "The undoped values hang on the gap, and the coefficient above all on the assumption that electrons and holes have the same relaxation time. At 300 K they hold only for a perfect crystal, since a real one's defects can outnumber so few carriers.", "Each mass is that of one parabolic band with as many electrons and the same conductivity or Seebeck coefficient. Those are of the electrons alone, and count the undoped crystal's own among them.", "The values without an axis are for grains of all orientations side by side.", "While one sign of carrier conducts, the coefficient depends on how the relaxation time changes with energy, and not on its length. The second set of values has scattering in proportion to the density of states, which in doped crystals missed measurements by more, nearly always falling short, and sometimes had the wrong sign.", "Doping only moves the Fermi level in the static crystal's bands, which is crude at 10²¹ per cm³. Phonon drag and polarons are left out, and whether the crystal can be so doped or so heated isn't calculated.", "The remaining notes are on the crystal's structure and ground state.", "The ground state's two gaps alone don't show whether spin–orbit coupling has inverted the bands.", "r²SCAN+rVV10 puts Cu's and Ag's filled d levels too high, so such a compound's gap is typically 0.6 to 1.1 eV too narrow, and can close.", "With spin–orbit coupling a gap in r²SCAN+rVV10 is usually too narrow, unless the bands are inverted, so it needn't be nearer the real one than the gap without."], "caution": "Some of these results are doubtful; see the notes after them.", "structure": {"cell": {"a": 6.396, "c": 12.93}, "sites": [["Ag", "4d", 0, 0.5, 0.25], ["Mg", "2a", 0, 0, 0], ["Sn", "2b", 0, 0, 0.5], ["Te", "8i", 0.2478, 0.2478, 0.3726]], "relaxed_in": "r²SCAN+rVV10", "starting_structure": "a calculated one, made by putting other elements into a structure from the Materials Project or the Crystallography Open Database and relaxing it with the learned potential PET-OMat"}, "values": {"net_doping_per_cm3": [1e+18, 1e+19, 1e+20, 1e+21], "seebeck_coefficient_microvolt_per_K": {"300 K": [-198, -110, -74, -28], "600 K": [-235, -230, -137, -58], "900 K": [-88, -200, -188, -81]}, "seebeck_coefficient_with_scattering_by_density_of_states_microvolt_per_K": {"300 K": [-117, 11, 10, 10], "600 K": [-190, -67, 29, 12], "900 K": [-143, -117, -5, 17]}, "seebeck_coefficient_by_axis_microvolt_per_K": {"a": {"300 K": [-198, -114, -80, -31], "600 K": [-246, -240, -148, -63], "900 K": [-112, -220, -201, -87]}, "c": {"300 K": [-197, -102, -57, -8], "600 K": [-208, -202, -100, -20], "900 K": [-20, -138, -138, -33]}}, "conductivity_over_relaxation_time_1e18_per_ohm_m_s": {"300 K": [0.25, 1.6, 7.9, 33], "600 K": [0.25, 1.1, 6.8, 32], "900 K": [0.87, 1.2, 5.6, 30]}, "conductivity_over_relaxation_time_by_axis_1e18_per_ohm_m_s": {"a": {"300 K": [0.26, 1.6, 8.9, 45], "600 K": [0.26, 1.2, 7.9, 43], "900 K": [0.96, 1.3, 6.7, 40]}, "c": {"300 K": [0.23, 1.4, 5.9, 10], "600 K": [0.21, 0.92, 4.6, 10], "900 K": [0.68, 0.85, 3.5, 9.9]}}, "undoped_seebeck_coefficient_microvolt_per_K": {"300 K": -298, "600 K": -144, "900 K": -69}, "undoped_seebeck_coefficient_with_scattering_by_density_of_states_microvolt_per_K": {"300 K": -417, "600 K": -215, "900 K": -145}, "undoped_seebeck_coefficient_by_axis_microvolt_per_K": {"a": {"300 K": -289, "600 K": -156, "900 K": -93}, "c": {"300 K": -319, "600 K": -115, "900 K": -1}}, "undoped_conductivity_over_relaxation_time_1e18_per_ohm_m_s": {"300 K": 0.0059, "600 K": 0.19, "900 K": 0.85}, "undoped_conductivity_over_relaxation_time_by_axis_1e18_per_ohm_m_s": {"a": {"300 K": 0.0062, "600 K": 0.2, "900 K": 0.94}, "c": {"300 K": 0.0052, "600 K": 0.16, "900 K": 0.67}}, "undoped_carriers_of_each_sign_per_cm3": {"300 K": 1.8e+16, "600 K": 1e+18, "900 K": 7.3e+18}, "fermi_level_above_the_conduction_band_bottom_eV": {"300 K": [0.02, 0.13, 0.25, 0.49], "600 K": [-0.04, 0.06, 0.22, 0.47], "900 K": [-0.06, -0.01, 0.16, 0.45]}, "conductivity_mass_in_electron_masses": {"300 K": [0.11, 0.18, 0.36, 0.84], "600 K": [0.21, 0.26, 0.42, 0.88], "900 K": [0.38, 0.39, 0.51, 0.94]}, "seebeck_mass_in_electron_masses": {"300 K": [0.094, 0.19, 0.55, 0.94], "600 K": [0.22, 0.3, 0.58, 0.98], "900 K": [0.45, 0.47, 0.64, 0.94]}, "highest_power_factor_over_relaxation_time_1e10_W_per_m_K2_s": {"300 K": 4.4, "600 K": 13, "900 K": 23}, "doping_at_that_power_factor_per_cm3": {"300 K": 9e+19, "600 K": 2e+20, "900 K": 3e+20}, "seebeck_coefficient_at_that_power_factor_microvolt_per_K": {"300 K": -78, "600 K": -112, "900 K": -131}, "with_a_coefficient_of_at_least_100_microvolt_per_K": {"highest_power_factor_over_relaxation_time_1e10_W_per_m_K2_s": {"300 K": 3.7}, "doping_at_that_power_factor_per_cm3": {"300 K": 3e+19}, "seebeck_coefficient_at_that_power_factor_microvolt_per_K": {"300 K": -100}}, "gap_of_these_bands_eV": 0.24}, "ground_state": {"method": "r²SCAN+rVV10", "program": "dft", "energy_above_hull_meV_per_atom": 42, "magnetic_order": "none"}, "notes_on_the_results": {"notes": ["The undoped crystal's own electrons and holes change the coefficient by 10 μV/K or more up to 10¹⁸ per cm³ at 600 K and up to 10¹⁹ at 900 K, and the second set's often at heavier doping and lower temperature too. Those values hang on the gap, and on giving electrons and holes the same relaxation time. r²SCAN usually makes a gap too narrow. HSE06 gives these bands a gap of 0.64 eV.", "The bands have a gap of 0.24 eV, against a gap of 0.42 eV without spin–orbit coupling.", "Within 0.3 eV of their bottom, the conduction bands have minima at Γ (one valley) and at the zone-boundary point k = (0.5, 0.5, 0) (2 valleys, 0.16 eV higher). Here k is in the reciprocal axes of the conventional cell. Valleys with a barrier of under 15 meV between them count as one.", "The highest power factor is sought among the dopings of 10¹⁷ to 10²¹ per cm³ that give the coefficient the carriers' own sign, and leave the Fermi level within 0.5 eV of the gap. At 300 K its coefficient is under 100 μV/K in size, so the carriers' own conduction of heat would leave a poor thermoelectric.", "The remaining notes are on the crystal's structure and ground state.", "Another structure of this formula, one from Alexandria in space group I-4, lies 8 meV per atom below the crystal."]}, "run_times": {"this_property": ["r²SCAN single point, 2 runs (8 atoms): 8 s (32 k-points) and 11 s (147 k-points) on 4 vCPUs (AMD EPYC).", "r²SCAN single point with band energies, 2 runs (8 atoms, 5×5×5 k-mesh): 11 s (bands at 3 k-points) and 21 s (bands at 61 k-points) on 4 vCPUs (AMD EPYC).", "r²SCAN+SOC single point with band energies, 4 runs (8 atoms, 75 k-points): from 16 s (bands at 18 k-points) to 40 s (bands at 83 k-points) on 16 vCPUs (AMD EPYC), summing to 99 s.", "BoltzTraP2, band interpolation and Boltzmann transport (8 atoms, 8 bands, 144 irreducible k-points): 8 s on 4 vCPUs (AMD EPYC).", "BoltzTraP2, band interpolation and search for valleys (8 atoms, 8 bands, 144 irreducible k-points): 7 s on 4 vCPUs (AMD EPYC).", "Together these used 31 vCPU-minutes."]}}